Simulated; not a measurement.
{"formula": "CaScCu2Ga2", "space_group": "P-3m1", "property": "Bader charges", "method": {"name": "r²SCAN, with Bader's analysis of the density", "program": "our DFT code", "known_error": "In our tests on over 100 crystals, our DFT code's and VASP's mean charges of an element differed by 0.01 e in the median, and by about 0.3 e at most, in perchlorates, where our DFT code's match a calculation with all the electrons."}, "notes": ["A Bader charge is not an oxidation state: in a salt it's usually smaller, and in an alloy it also counts how the atoms share the space.", "Our own script averages the atoms' charges, and gives any maximum of the density on a bond between two like atoms of a non-metal or metalloid to those atoms.", "Electrons between the atoms, as in an electride, count as an atom's unless the density has a maximum there."], "structure": {"cell": {"a": 4.301, "c": 6.926}, "sites": [["Ca", "1a", 0, 0, 0], ["Sc", "1b", 0, 0, 0.5], ["Cu", "2d", "1/3", "2/3", 0.3081], ["Ga", "2d", "1/3", "2/3", 0.7011]], "relaxed_in": "r²SCAN", "starting_structure": "a calculated one from the Alexandria database"}, "values": {"mean_charges_e": {"Ca": 1.42, "Sc": 1.52, "Cu": -0.79, "Ga": -0.68}, "mean_basin_volumes_Å3": {"Ca": 14.8, "Sc": 11.0, "Cu": 20.0, "Ga": 22.6}}, "ground_state": {"method": "r²SCAN", "program": "our DFT code", "energy_above_hull_meV_per_atom": 0, "magnetic_order": "none"}, "run_times": {"this_property": ["Our DFT code, r²SCAN single point with Bader charges (6 atoms, 972 k-points): 18 s on 4 vCPUs (AMD EPYC)."]}}